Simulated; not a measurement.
{"formula": "KMgAuTe2", "space_group": "Cmme", "property": "refractive index and optical absorption", "method": {"name": "r²SCAN+rVV10 by independent particles, moved to HSE06's gap, without excitons, local fields, phonons or spin–orbit coupling", "program": "dft", "known_error": "In our tests on 54 crystals with direct gaps over 1.2 eV, it missed the refractive index measured below the gap by 3% on average, while Abbe numbers were about a quarter too high, and absorption near the edge was often only half the measured."}, "notes": ["If p, d or f levels of Au and Te form a band edge, spin–orbit coupling mixes them, which can brighten a weak or forbidden transition, though not one that parity forbids, and can shrink the spread between polarisations.", "The onsets share the error of HSE06's gap. In our tests on 150 semiconductors to which it gave 1 to 4 eV, HSE06 missed the measured gap by 0.3 eV on average, and was up to about 1 eV too narrow in ionic ones.", "The remaining notes are on the crystal's structure and ground state.", "The gap in r²SCAN+rVV10 is typically 20 to 30% too narrow, by our tests.", "With spin–orbit coupling a gap in r²SCAN+rVV10 is usually too narrow, so it needn't be nearer the real one than the gap without."], "caution": "Some of these results are doubtful; see the notes after them.", "values": {"refractive_index_at_long_wavelengths": 2.45, "electronic_permittivity": 5.99, "refractive_index_at_589_nm": 2.65, "refractive_index_at_589_nm_by_polarisation": {"along a": 2.56, "along b": 2.73, "along c": 2.66}, "birefringence_at_long_wavelengths": 0.157, "birefringence_at_589_nm": 0.172, "abbe_number": null, "onset_of_direct_absorption_at_1_per_μm_eV": 2.96, "onset_above_band_gap_eV": 0.31, "onset_of_direct_absorption_at_10_per_μm_eV": 3.37, "direct_absorption_at_589_nm_per_μm": 0, "efficiency_of_an_ideal_solar_cell_0.5_μm_thick_by_direct_absorption_percent": 4.7}, "structure": {"cell": {"a": 6.665, "b": 15.199, "c": 6.339}, "sites": [["K", "4g", 0, 0.25, 0.2796], ["Mg", "4a", 0.25, 0, 0], ["Au", "4d", 0, 0, 0.5], ["Te", "8m", 0, 0.1212, 0.7858]], "relaxed_in": "r²SCAN+rVV10", "starting_structure": "a calculated one from the Alexandria database"}, "ground_state": {"method": "r²SCAN+rVV10", "program": "dft", "energy_above_hull_meV_per_atom": 37, "magnetic_order": "none"}, "notes_on_the_results": {"notes": ["Every transition is moved up by 0.42 eV, which makes the least direct gap 2.68 eV, as in HSE06. The band gap in HSE06 is 2.65 eV, and without phonons nothing is absorbed between the two.", "The transition across r²SCAN+rVV10's least direct gap, at Γ, is forbidden or nearly so: its Kane energy 2|p|²/m is under 0.01 eV. The first transition at that point whose mean Kane energy is 1 eV or more lies 0.64 eV higher.", "Some polarisation reaches 1 per μm at 2.93 eV, and at 3.04 eV all of them do, a spread of 0.11 eV. By axis, it is first reached at 2.93 eV along a, 3.04 eV along b and 3.02 eV along c.", "Up to 10 eV, the mean ε₂, smoothed by 0.1 eV, has a peak of 12 at 4.7 eV.", "The mean index rises by 0.1894 from 656 to 486 nm, for an Abbe number of 8.7, which doesn't count, since the crystal absorbs at or near those wavelengths.", "Sunlight (AM1.5G) offers 4.5 mA/cm² above the band gap of 2.65 eV, of which a film 500 nm thick on a mirror, with no reflection at its front, absorbs 2.2. With only the radiative loss of a perfect absorber with that gap, a film's efficiency would be 4.7%.", "Spin–orbit coupling, which is left out, narrows the least direct gap by 0.13 eV, and may move the onsets by as much."]}, "run_times": {"this_property": ["HSE06 single point with band energies (10 atoms, 36 k-points, bands at 6 k-points): 32 s on 16 vCPUs (Intel Xeon).", "r²SCAN+rVV10 single point with independent-particle optics (10 atoms, 75 k-points, 126 bands, k·p interpolation between the k-points): 1.7 min on 4 vCPUs (Intel Xeon).", "r²SCAN+rVV10 single point with independent-particle optics (10 atoms, 75 k-points, 1 k-point for the optics, 20 empty bands): 55 s on 4 vCPUs (Intel Xeon).", "Together these used 19 vCPU-minutes."]}}